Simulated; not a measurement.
{"formula": "La2CoTiO6", "space_group": "P2_1/c", "property": "relaxed structure and formation energy", "method": {"name": "r²SCAN+U (U = 2.3 eV on Co and 1.4 eV on Ti)", "program": "dft", "known_error": "On oxides and halides with a U in our tests, it missed measured formation enthalpies by 0.03 eV per atom and volumes by 1% on average. Its competing phases and elements may have used one too. Put on one zero, their energies agreed within 0.13 meV per atom in nine of ten, but about one magnetic run in fifty ended in another state."}, "notes": ["A learned potential took the relaxation's first steps, and DFT finished it. No distortion of lower symmetry was looked for, except any that an order of spins or orbitals brings, so the crystal may be unstable against one.", "The hull is built from a list of measured and predicted phases of these elements, in the same method. Most of those were relaxed by a learned potential and then loosely by DFT, which in a few left the potential's cell as it was.", "The energies of the metals with a U, and of O₂, F₂ and Cl₂, each have a shift that is fitted to measured formation enthalpies.", "A label such as O1 counts that element's sites, in the structure's order.", "The formation energy is relative to double hcp La, Co's fitted energy, Ti's fitted energy and O₂'s fitted energy.", "Its gap is called direct or indirect in the zone of the magnetic cell, which is twice as large as the crystal's primitive cell and folds its bands.", "In our tests on oxides, the gap in r²SCAN with a U missed measured ones by 0.5 eV on average, and was about as often too wide as too narrow.", "r²SCAN+U can choose the wrong magnetic order, or give one to a crystal that really has none."], "caution": "Some of these results are doubtful; see the notes after them.", "values": {"formation_energy_eV_per_atom": -3.252, "energy_above_hull_meV_per_atom": 0, "band_gap_eV": 2.97, "gap_is_direct": false, "least_direct_gap_eV": 3.03, "density_g_per_cm3": 6.45, "volume_Å3_per_atom": 12.37, "magnetic_order": "antiferromagnetic", "kind_of_order_is_decided_in_this_method": true, "net_moment_μB_per_formula_unit": 0.0, "dimensions_of_bonding": 3, "is_polar": false, "nearest_neighbours_Å": {"Ti–O": 1.96, "Co–O": 2.09, "La–O": 2.4}, "neighbours": {"La": "8 O at 2.40 to 2.79 Å [2 more O at 3.21 Å]", "Co": "6 O (2 at 2.09 and 4 at 2.10 Å) [CoO₆ octahedron]", "Ti": "6 O (4 at 1.96 and 2 at 1.97 Å) [TiO₆ octahedron]", "O1": "1 Ti at 1.96 Å, 1 Co at 2.09 Å (Ti–O–Co 153°) and 2 La at 2.40 and 2.52 Å", "O2": "1 Ti at 1.96 Å, 1 Co at 2.10 Å (Ti–O–Co 154°) and 3 La (1 at 2.44, 1 at 2.66 and 1 at 2.78 Å)", "O3": "1 Ti at 1.97 Å, 1 Co at 2.10 Å (Ti–O–Co 153°) and 3 La (1 at 2.44, 1 at 2.65 and 1 at 2.79 Å)"}, "shortest_distances_of_other_pairs_Å": {"La–Co": 3.25, "La–Ti": 3.26, "La–La": 3.9, "Co–Ti": 3.95}, "lowest_mixture_of_other_formulas": [{"formula": "La2TiO5", "space_group": "Pnma", "share_of_atoms": 0.8, "formation_energy_eV_per_atom": -3.719, "structure_is_from": "the Materials Project"}, {"formula": "CoO", "space_group": "P6_3mc", "share_of_atoms": 0.2, "formation_energy_eV_per_atom": -1.233, "structure_is_from": "the Materials Project"}], "energy_above_that_mixture_meV_per_atom": -31}, "structure": {"cell": {"a": 5.561, "b": 5.64, "c": 9.644, "beta": 125.1}, "sites": [["La", "4e", 0.2578, 0.0412, 0.7494], ["Co", "2a", 0, 0, 0], ["Ti", "2d", 0.5, 0, 0.5], ["O", "4e", 0.1771, 0.0213, 0.2587], ["O", "4e", 0.2614, 0.7025, 0.0418], ["O", "4e", 0.3445, 0.2192, 0.0452]], "relaxed_in": "r²SCAN+U (U = 2.3 eV on Co and 1.4 eV on Ti)", "before_relaxation": {"source": "a calculated one from the Open Quantum Materials Database", "space_group": "P2_1/c", "cell": {"a": 5.544, "b": 5.612, "c": 9.603, "beta": 125.19}, "sites": [["La", "4e", 0.2584, 0.0371, 0.75], ["Co", "2a", 0, 0, 0], ["Ti", "2d", 0.5, 0, 0.5], ["O", "4e", 0.1719, 0.0226, 0.2568], ["O", "4e", 0.2633, 0.705, 0.0441], ["O", "4e", 0.3432, 0.2187, 0.0468]]}}, "notes_on_the_results": {"notes": ["The CoO in the mixture lies 4 meV per atom below its usual form, which is in space group Fm-3m (COD 1533087).", "Learned potentials relaxed some other structures of this formula and put them higher, and DFT didn't calculate them, so one may still be lower.", "Occupations of the d shells' natural orbitals, out of 1 for each spin, with U = 2.3 eV on Co and 1.4 eV on Ti: Co, majority 1.00, 0.99 × 4 and minority 0.98 × 2, 0.13, 0.12, 0.04; Ti, 0.30 × 2, 0.18, 0.17, 0.16 in both spins.", "The electrons with a U may settle in several states, and this is the lowest that a search found in this cell."]}, "run_times": {"relaxation_and_ground_state": ["r²SCAN+U single point, 6 runs (20 atoms): from 8 s (36 k-points, light settings) to 33 s (36 k-points, spin-polarised) on 4 vCPUs (AMD EPYC), summing to 2.3 min.", "r²SCAN+U single point, 12 runs (spin-polarised): from 11 s (40 atoms, 12 k-points, light settings) to 56 s (40 atoms, 80 k-points) on 16 vCPUs (AMD EPYC), summing to 4.5 min.", "r²SCAN+U search for the lowest filling of the orbitals, 2 runs (spin-polarised, light settings): 43 s (40 atoms, 9 k-points) and 2.5 min (20 atoms, 12 k-points) on 4 vCPUs (AMD EPYC).", "r²SCAN+U relaxation (20 atoms, 36 k-points, spin-polarised, 5 steps): 17 s on 16 vCPUs (AMD EPYC).", "r²SCAN+U single point with band energies, 3 runs (40 atoms, 80 k-points, spin-polarised): from 48 s (bands at 10 k-points) to 86 s (bands at 62 k-points) on 16 vCPUs (AMD EPYC), summing to 3.4 min.", "Together these used 2.6 vCPU-hours."]}}